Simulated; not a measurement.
{"formula": "Ti3Mn4Al", "space_group": "P4/mmm", "property": "orbital make-up of the electronic states", "method": {"name": "r²SCAN, with Löwdin's projections of the states", "program": "our DFT code", "known_error": "In our tests on 61 crystals, our DFT code and VASP agreed within 0.05 eV on a centre and 1 point on a share nine times in ten, but another choice of orbitals often changes a share by 10 to 60% of itself, and typically moves a centre by 0.1 eV, or by 0.3 for an early metal's d and 0.7 for a metal's p."}, "notes": ["Our DFT code projects the states on free atoms' orbitals, made orthogonal by Löwdin's method, and our own script averages over energy, so counts and shares are approximate.", "A shell's centre is the mean energy of the middle 80% of its filled states, over all its element's atoms, and its marks are the means around their 10% and 90% points. Its count includes its share of the bonds, so a formally empty shell has one too.", "Energies are from the Fermi level, and states are counted down to −12 eV, or −17 for Ti 3d and Al 3p. A shell may have gaps between its marks, so its centre is a mean and needn't be a level. Weight in a distant band can pull a mark far out, and the centre too.", "Densities of states are of both spins, and are converged to about 5%, except beside narrow peaks and in dips. Those at the Fermi level are averaged over about 0.1 eV, so beside a steep edge they take in its tail.", "The rest of the states lies in shells that aren't named, such as most elements' outer s, or in no orbital, as between the atoms. Most metals' empty p shells aren't projected on, so their neighbours' counts and shares take in part of that weight.", "The remaining notes are on the crystal's structure and ground state.", "r²SCAN can give a metal moments that are too large, or that the real one lacks, and can choose the wrong order.", "r²SCAN's large moments on Mn made several metals' volumes over 5% too large in our tests."], "caution": "The crystal's structure or ground state is in some doubt; see the notes after the results.", "values": {"filled_shells": {"Ti 3d": {"electrons_per_atom": 3.0, "centre_eV": -1.64, "lower_mark_eV": -3.4, "upper_mark_eV": -0.3}, "Mn 3d": {"electrons_per_atom": 5.8, "centre_eV": -2.3, "lower_mark_eV": -3.6, "upper_mark_eV": -0.6}, "Al 3p": {"electrons_per_atom": 2.6, "centre_eV": -3.48, "lower_mark_eV": -6.8, "upper_mark_eV": -0.8}}, "states_at_the_fermi_level_per_eV_per_atom": 0.85, "mean_states_per_eV_per_atom_in_ranges_from_the_fermi_level": {"−1.5 to 0 eV": 0.96, "−0.3 to 0 eV": 0.99, "0 to 0.3 eV": 0.72, "0 to 1.5 eV": 0.77}, "shares_at_the_fermi_level_percent": {"Mn 3d": 46, "Ti 3d": 35, "Al 3p": 4, "the rest": 16}, "states_at_the_fermi_level_per_eV_per_atom_of_its_element": {"Ti 3d": 0.8, "Mn 3d": 0.77, "Al 3p": 0.25}}, "structure": {"cell": {"a": 3.124, "c": 11.853}, "sites": [["Ti", "1a", 0, 0, 0], ["Ti", "2g", 0, 0, 0.2546], ["Mn", "2h", 0.5, 0.5, 0.1285], ["Mn", "2h", 0.5, 0.5, 0.3753], ["Al", "1b", 0, 0, 0.5]], "relaxed_in": "r²SCAN", "starting_structure": "a calculated one from the Alexandria database"}, "ground_state": {"method": "r²SCAN", "program": "our DFT code", "energy_above_hull_meV_per_atom": 51, "magnetic_order": "antiferromagnetic", "kind_of_order_is_decided_in_this_method": false}, "notes_on_the_results": {"notes": ["Within 1.5 eV of the Fermi level the density of states, per eV and atom and averaged over about 0.1 eV, is highest (1.17) at −0.35 eV. Within 1.5 eV of the Fermi level it is lowest (0.64) at +1.25 eV.", "The remaining notes are on the crystal's structure and ground state.", "The magnetic order is undecided, since the lowest states are too close to rank with confidence."]}, "run_times": {"this_property": ["Our DFT code, r²SCAN single point with density of states, 2 runs (16 atoms, 1,323-point k-mesh for the density of states, spin-polarised): 71 s (363 k-points) and 1.9 min (867 k-points) on 16 vCPUs (AMD EPYC)."]}}